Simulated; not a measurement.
{"formula": "Ag7Zn2Al2", "space_group": "Imm2", "property": "relaxed structure and formation energy", "method": {"name": "r²SCAN", "program": "dft", "known_error": "On alloys and other crystals with few anions or none in our tests, it missed measured formation enthalpies by 0.05 eV per atom and volumes by 1.5% on average. Its competing phases and elements may have used any of our builds. Put on one zero, their energies agreed within 0.13 meV per atom in nine of ten, but about one magnetic run in fifty ended in another state."}, "notes": ["The hull is built from a list of measured and predicted phases of these elements, in the same method. Most of those were relaxed by a learned potential and then loosely by DFT, which in a few left the potential's cell as it was.", "In our tests the cohesive energies of 22 transition metals missed by 0.4 eV per atom on average, and a compound carries its elements' errors in proportion.", "The states at the Fermi level are averaged over about 0.1 eV.", "A label such as Ag1 counts that element's sites, in the structure's order.", "The formation energy is relative to fcc Ag, hcp Zn and fcc Al.", "Our list of phases has no other structure of this formula, so none was compared."], "structure": {"cell": {"a": 4.404, "b": 11.538, "c": 7.156}, "sites": [["Ag", "2a", 0, 0, 0], ["Ag", "4d", 0, 0.1382, 0.3281], ["Ag", "4d", 0, 0.3447, 0.5464], ["Ag", "4d", 0, 0.3607, 0.1389], ["Zn", "2a", 0, 0, 0.6309], ["Zn", "2b", 0, 0.5, 0.8325], ["Al", "4d", 0, 0.2094, 0.843]], "relaxed_in": "r²SCAN", "before_relaxation": {"source": "a calculated one from the Alexandria database", "space_group": "Imm2", "cell": {"a": 4.431, "b": 11.697, "c": 7.246}, "sites": [["Ag", "2a", 0, 0, 0], ["Ag", "4d", 0, 0.1385, 0.3288], ["Ag", "4d", 0, 0.3433, 0.5502], ["Ag", "4d", 0, 0.3616, 0.1431], ["Zn", "2a", 0, 0, 0.6315], ["Zn", "2b", 0, 0.5, 0.8335], ["Al", "4d", 0, 0.2098, 0.8488]]}}, "values": {"formation_energy_eV_per_atom": -0.01, "energy_above_hull_meV_per_atom": 49, "cohesive_energy_eV_per_atom": 2.76, "band_gap_eV": 0.0, "states_at_fermi_level_per_eV_per_atom": 0.25, "unenhanced_sommerfeld_coefficient_mJ_per_K2_per_mol_of_atoms": 0.58, "density_g_per_cm3": 8.59, "volume_Å3_per_atom": 16.53, "magnetic_order": "none", "dimensions_of_bonding": 3, "is_polar": true, "nearest_neighbours_Å": {"Ag–Al": 2.63, "Ag–Zn": 2.64}, "neighbours": {"Ag1": "3 Zn (1 at 2.64 and 2 at 3.24 Å), 2 Al at 2.66 Å and 6 Ag (2 at 2.84 and 4 at 2.86 Å)", "Ag2": "3 Zn (1 at 2.69 and 2 at 2.72 Å), 2 Al at 2.82 Å and 8 Ag at 2.84 to 3.19 Å", "Ag3": "3 Al (1 at 2.63 and 2 at 2.71 Å), 1 Zn at 2.72 Å and 8 Ag at 2.85 to 3.30 Å", "Ag4": "3 Zn (1 at 2.72 and 2 at 2.73 Å), 3 Al (1 at 2.74 and 2 at 2.76 Å) and 7 Ag at 2.90 to 3.30 Å", "Zn1": "7 Ag (1 at 2.64, 2 at 2.69 and 4 at 2.73 Å), 2 Al at 2.85 Å and 2 Zn at 3.07 Å", "Zn2": "10 Ag (8 at 2.72 and 2 at 3.24 Å) and 2 Zn at 3.07 Å", "Al": "9 Ag at 2.63 to 2.82 Å and 1 Zn at 2.85 Å"}, "lowest_mixture_of_other_formulas": [{"formula": "Ag3Al", "space_group": "R3", "share_of_atoms": 0.727, "formation_energy_eV_per_atom": -0.064, "structure_is_from": "the Materials Project"}, {"formula": "AgZn2", "space_group": "Fd-3m", "share_of_atoms": 0.273, "formation_energy_eV_per_atom": -0.048, "structure_is_by_analogy": true}], "energy_above_that_mixture_meV_per_atom": 49}, "notes_on_the_results": {"notes": ["DFT reaches this structure both by itself and after a learned potential has taken the relaxation's first steps. No distortion of lower symmetry was looked for, except any that an order of spins or orbitals brings, so the crystal may be unstable against one.", "No lower state came from starting with parallel spins."]}, "run_times": {"relaxation_and_ground_state": ["The learned potential PET-MAD, first guess at the structure, which DFT may not use (11 atoms): 13 s on 4 vCPUs (AMD EPYC).", "r²SCAN single point, 6 runs (11 atoms): from 15 s (189 k-points, light settings) to 38 s (540 k-points) on 4 vCPUs (AMD EPYC), summing to 2.4 min.", "r²SCAN relaxation, 3 runs (11 atoms): from 15 s (288 k-points, 4 steps) to 27 s (243 k-points, 8 steps) on 16 vCPUs (AMD EPYC), summing to 64 s.", "r²SCAN relaxation (11 atoms, 80 k-points, 4 steps): 19 s on 4 vCPUs (AMD EPYC).", "r²SCAN single point with band energies (11 atoms, 288 k-points, bands at 228 k-points): 24 s on 16 vCPUs (AMD EPYC).", "Together these used 35 vCPU-minutes."]}}